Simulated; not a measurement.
{"formula": "LaIn6Sn", "space_group": "Cmmm", "property": "plasma frequency and Fermi velocity", "method": {"name": "r²SCAN", "program": "The DFT code and BoltzTraP2 26.3.1", "known_error": "In our tests on 28 metals, its plasma frequencies missed the measured ones by 13% in the median and were mostly too high, most of all in the magnets Fe and FeSn, at 1.7 and 2.6 times the measured."}, "notes": ["BoltzTraP2 interpolated the bands from 2951 irreducible k-points. The sums over the Fermi surface are at 300 K, without spin–orbit coupling. The plasma frequency is Drude's, unscreened. All electrons are taken to have one mean free path λ, which isn't calculated. Correlations that make electrons heavier are left out.", "The remaining notes are on the crystal's structure and ground state.", "r²SCAN puts grey tin, the reference for Sn, about 0.1 eV per atom too far below white tin, the metal (against the real difference in Mehl et al., arXiv:2010.07168). So a metal's formation energy can be about 0.1 eV too high for each Sn atom, as our fit to measured intermetallics also finds, with a wide scatter. That changes its energy above the hull only where elemental Sn is a competing phase."], "values": {"plasma_frequency_eV": 5.84, "rms_fermi_velocity_1e5_m_per_s": 8.34, "resistivity_times_mean_free_path_1e-16_ohm_m2": 13.1, "lowest_plasma_frequency_eV": 5.7, "highest_plasma_frequency_eV": 5.95, "resistivity_times_mean_free_path_along_best_axis_1e-16_ohm_m2": 12.2, "resistivity_times_mean_free_path_along_worst_axis_1e-16_ohm_m2": 13.8}, "structure": {"cell": {"a": 6.974, "b": 11.303, "c": 5.489}, "sites": [["La", "2a", 0, 0, 0], ["In", "4e", 0.25, 0.25, 0], ["In", "4h", 0.2909, 0, 0.5], ["In", "4j", 0, 0.2173, 0.5], ["Sn", "2b", 0.5, 0, 0]], "relaxed_in": "r²SCAN", "starting_structure": "a calculated one from the Alexandria database"}, "ground_state": {"method": "r²SCAN", "program": "dft", "energy_above_hull_meV_per_atom": 76, "magnetic_order": "none"}, "notes_on_the_results": {"notes": ["The plasma frequency is 5.95 eV along c, 5.86 along a and 5.70 along b, with a root mean square of 5.84. On their own k-mesh, these sums have 0.51 states per eV and atom at the Fermi level.", "The resistivity times λ is 12.2 × 10⁻¹⁶ Ω m² along c, 13.3 along a and 13.8 along b, with a harmonic mean of 13.1."]}, "run_times": {"this_property": ["r²SCAN single point with band energies (8 atoms, 216 k-points, bands at 69 k-points): 13 s on 4 vCPUs (AMD EPYC).", "r²SCAN single point with band energies, 9 runs (8 atoms, 216 k-points): from 12 s (bands at 320 k-points) to 66 s (bands at 1,475 k-points) on 16 vCPUs, summing to 4.8 min.", "BoltzTraP2, band interpolation and Boltzmann transport, 5 runs (8 atoms): from 7 s (6 bands, 69 irreducible k-points) to 64 s (7 bands, 2,951 irreducible k-points) on 4 vCPUs (AMD EPYC), summing to 1.8 min.", "Together these used 84 vCPU-minutes."]}}